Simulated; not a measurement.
{"formula": "Y2CoNiSi4", "space_group": "Amm2", "property": "relaxed structure and formation energy", "method": {"name": "r²SCAN", "program": "dft", "known_error": "On alloys and other crystals with few anions or none in our tests, it missed measured formation enthalpies by 0.05 eV per atom and volumes by 1.5% on average. Its competing phases and elements may have used any of our builds. Put on one zero, their energies agreed within 0.13 meV per atom in nine of ten, but about one magnetic run in fifty ended in another state."}, "notes": ["A learned potential took the relaxation's first steps, and DFT finished it. No distortion of lower symmetry was looked for, except any that an order of spins or orbitals brings, so the crystal may be unstable against one.", "The hull is built from a list of measured and predicted phases of these elements, in the same method. Most of those were relaxed by a learned potential and then loosely by DFT, which in a few left the potential's cell as it was.", "In our tests the cohesive energies of 22 transition metals missed by 0.4 eV per atom on average, and a compound carries its elements' errors in proportion.", "The states at the Fermi level are averaged over about 0.1 eV.", "A label such as Y1 counts that element's sites, in the structure's order.", "Our list of phases has no other structure of this formula, so none was compared.", "r²SCAN puts the magnetic metals Cr, Fe and Co too low in energy beside many of their compounds, so one that has been made can seem unstable, most of all where that element is among its competing phases. In our tests, the formation energies of CoSb, Co₂P, Zr₂Co, HfCo₂, FeGe, FeSi and Cr₃Si lay about 0.1 to 0.2 eV per atom above measured ones, but those of Pt's alloys with Cr or Fe (CrPt₃, FePt, FePt₃ and Fe₃Pt) lay about as far below."], "structure": {"cell": {"a": 3.969, "b": 4.017, "c": 16.177}, "sites": [["Y", "2a", 0, 0, 0], ["Y", "2b", 0.5, 0, 0.2149], ["Co", "2a", 0, 0, 0.7886], ["Ni", "2b", 0.5, 0, 0.4299], ["Si", "2a", 0, 0, 0.3567], ["Si", "2a", 0, 0, 0.6513], ["Si", "2b", 0.5, 0, 0.5678], ["Si", "2b", 0.5, 0, 0.8564]], "relaxed_in": "r²SCAN", "before_relaxation": {"source": "a calculated one from the Open Quantum Materials Database", "space_group": "Amm2", "cell": {"a": 3.992, "b": 4.015, "c": 16.238}, "sites": [["Y", "2a", 0, 0, 0], ["Y", "2b", 0.5, 0, 0.2133], ["Co", "2a", 0, 0, 0.7875], ["Ni", "2b", 0.5, 0, 0.4294], ["Si", "2a", 0, 0, 0.356], ["Si", "2a", 0, 0, 0.6501], ["Si", "2b", 0.5, 0, 0.5674], ["Si", "2b", 0.5, 0, 0.8552]]}}, "values": {"formation_energy_eV_per_atom": -0.816, "energy_above_hull_meV_per_atom": 0, "cohesive_energy_eV_per_atom": 5.35, "band_gap_eV": 0.0, "states_at_fermi_level_per_eV_per_atom": 0.39, "unenhanced_sommerfeld_coefficient_mJ_per_K2_per_mol_of_atoms": 0.91, "density_g_per_cm3": 5.25, "volume_Å3_per_atom": 16.12, "magnetic_order": "none", "dimensions_of_bonding": 3, "is_polar": true, "nearest_neighbours_Å": {"Co–Si": 2.22, "Ni–Si": 2.23, "Y–Si": 3.0}, "neighbours": {"Y1": "10 Si at 3.03 to 3.17 Å and 4 Ni at 3.04 Å", "Y2": "10 Si at 3.00 to 3.11 Å and 4 Co at 3.07 Å", "Co": "5 Si (1 at 2.22, 2 at 2.27 and 2 at 2.29 Å) and 4 Y at 3.07 Å", "Ni": "5 Si (1 at 2.23, 2 at 2.31 and 2 at 2.33 Å) and 4 Y at 3.04 Å", "Si1 and Si4": "2 Co at 2.27 to 2.29 Å, 2 Ni at 2.31 to 2.33 Å, 4 Si at 2.82 Å and 4 Y at 3.03 to 3.07 Å", "Si2": "1 Co at 2.22 Å, 2 Si at 2.40 Å and 6 Y (4 at 3.00 and 2 at 3.17 Å)", "Si3": "1 Ni at 2.23 Å, 2 Si at 2.40 Å and 6 Y (4 at 3.03 and 2 at 3.11 Å)"}, "shortest_distances_of_other_pairs_Å": {"Co–Ni": 3.63, "Y–Y": 3.97, "Co–Co": 3.97, "Ni–Ni": 3.97}, "lowest_mixture_of_other_formulas": [{"formula": "Y2Co3Si5", "space_group": "C2/c", "share_of_atoms": 0.417, "formation_energy_eV_per_atom": -0.712, "structure_is_from": "the Materials Project"}, {"formula": "YNiSi2", "space_group": "Cmcm", "share_of_atoms": 0.333, "formation_energy_eV_per_atom": -0.872, "structure_is_from": "the Materials Project"}, {"formula": "Y2NiSi3", "space_group": "P6/mmm", "share_of_atoms": 0.25, "formation_energy_eV_per_atom": -0.901, "structure_is_by_analogy": true}], "energy_above_that_mixture_meV_per_atom": -3}, "notes_on_the_results": {"notes": ["The formation energy is relative to hcp Y (ferromagnetic in r²SCAN, unlike the real metal; the moments lower that metal by about 40 meV per Y atom), ferromagnetic fcc Co (lower in r²SCAN than its usual form), ferromagnetic fcc Ni and diamond Si.", "The relaxed crystal is itself among the listed phases, one from OQMD.", "No lower state came from starting with parallel or opposed spins."]}, "run_times": {"relaxation_and_ground_state": ["The learned potential PET-OMat, first guess at the structure, which DFT may not use (8 atoms): 8 s on 4 vCPUs (Intel Xeon).", "r²SCAN single point, 9 runs (8 atoms): from 10 s (280 k-points, light settings) to 30 s (672 k-points) on 4 vCPUs (AMD EPYC), summing to 2.7 min.", "r²SCAN single point, 4 runs (16 atoms, spin-polarised, light settings): from 15 s (160 k-points) to 29 s (192 k-points) on 16 vCPUs (AMD EPYC), summing to 81 s.", "r²SCAN relaxation (8 atoms, 270 k-points, 5 steps): 9 s on 16 vCPUs (AMD EPYC).", "r²SCAN single point with band energies (8 atoms, 360 k-points, bands at 286 k-points): 11 s on 16 vCPUs (AMD EPYC).", "Together these used 38 vCPU-minutes."]}}